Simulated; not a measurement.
{"formula": "Rb2Fe2Cl7", "space_group": "C2/m", "property": "refractive index and optical absorption", "method": {"name": "r²SCAN+U+rVV10 by independent particles, moved to HSE06's gap, without excitons, local fields, phonons or spin–orbit coupling", "program": "dft", "known_error": "We have no test on magnets, and in our tests on 54 other crystals with direct gaps over 1.2 eV, it missed the refractive index measured below the gap by 3% on average."}, "notes": ["In a magnet one shift for all transitions is crude, and those within an ion's own shell, which colour many such crystals, are missing.", "The onsets share the error of HSE06's gap. In our tests on 44 magnetic insulators of 3d metals, HSE06 missed the measured gap, mostly an edge of absorption, by 0.7 eV on average, and was usually too wide.", "The remaining notes are on the crystal's structure and ground state.", "In our tests on five chlorides and bromides, the gap in r²SCAN with a U was up to 1.5 eV too narrow.", "r²SCAN+U+rVV10 can choose the wrong magnetic order, or give one to a crystal that really has none."], "caution": "Some of these results are doubtful; see the notes after them.", "structure": {"cell": {"a": 9.656, "b": 11.035, "c": 6.69, "beta": 97.76}, "sites": [["Rb", "4g", 0, 0.253, 0], ["Fe", "4i", 0.2455, 0, 0.4713], ["Cl", "2c", 0, 0, 0.5], ["Cl", "4i", 0.342, 0, 0.7926], ["Cl", "8j", 0.2782, 0.1644, 0.2894]], "relaxed_in": "r²SCAN+U+rVV10 (U = 2.5 eV on Fe)", "starting_structure": "a calculated one from the Alexandria database"}, "values": {"refractive_index_at_long_wavelengths": 1.99, "electronic_permittivity": 4.14, "refractive_index_at_589_nm": 1.3, "refractive_index_at_589_nm_by_polarisation": {"at 4° from a": 0.42, "along b": 1.73, "nearly perpendicular to the ab plane": 1.76}, "birefringence_at_long_wavelengths": 0.922, "birefringence_at_589_nm": 1.337, "abbe_number": null, "onset_of_direct_absorption_at_1_per_μm_eV": 1.25, "onset_above_band_gap_eV": 0.0, "onset_of_direct_absorption_at_10_per_μm_eV": 1.25, "direct_absorption_at_589_nm_per_μm": 0, "efficiency_of_an_ideal_solar_cell_0.5_μm_thick_by_direct_absorption_percent": 7.5}, "ground_state": {"method": "r²SCAN+U+rVV10", "program": "dft", "energy_above_hull_meV_per_atom": 104, "magnetic_order": "antiferromagnetic", "kind_of_order_is_decided_in_this_method": false}, "notes_on_the_results": {"notes": ["Those differ slightly, which adds to the error of any difference between the runs, and can by itself fail a check.", "Every transition is moved up by 0.28 eV, which makes the least direct gap 1.25 eV, as in HSE06. That is also its band gap. The spectrum's run in the DFT code moved the transitions down by 0.57 eV, and our own script moved them from there to HSE06's direct gap, keeping their dipoles and finding the change in ε₁ by the Kramers–Kronig relation.", "The transition across r²SCAN+U+rVV10's least direct gap is weak: its Kane energy 2|p|²/m is 0.51 eV, as a mean over polarisations. No transition at that point up to 3.0 eV higher has a mean Kane energy of 1 eV. But absorption is strong just above that gap, so the transition across the least direct gap doesn't describe the edge.", "Some polarisation reaches 1 per μm at 1.25 eV, and each has done so by 2.67 eV. But they don't all reach it at once until 3.91 eV.", "Up to 8 eV, the mean ε₂, smoothed by 0.1 eV, has 6 peaks, of which the lowest in energy and the most prominent are 11 at 1.3 eV, 1.6 at 4.6 eV, 0.92 at 5.4 eV and 1.3 at 6.5 eV.", "Light of 589 nm lies above the direct gap, so the index there is the real part of a complex one, which we haven't tested and which can change fast with the wavelength. The mean index rises by 0.4004 from 656 to 486 nm, for an Abbe number of 0.8, which doesn't count, since the crystal absorbs at or near those wavelengths.", "The mean indices, the absorption, its onsets and the efficiency are from n and k averaged over the three principal polarisations, whose permittivities are the eigenvalues of the complex tensor. The electronic permittivity is the mean of those eigenvalues in the static limit, and so needn't be the mean index squared. At 589 nm the three polarisations have indices of 0.42, 1.73 and 1.76. Strong transitions at lower photon energies push at least one polarisation's ε₁ near or below zero there. Local fields and those transitions' lifetimes would move and weaken that resonance, so the values at this wavelength are only rough.", "Sunlight (AM1.5G) offers 37.5 mA/cm² above the band gap of 1.25 eV, of which a film 500 nm thick on a mirror, with no reflection at its front, absorbs 8.9. With only the radiative loss of a perfect absorber with that gap, a film's efficiency would be 7.5%.", "At photon energies where a polarisation has a negative ε₁ and an ε₂ under 0.05, it reflects light and hardly absorbs it, so its k counts as zero in the absorption, the onsets and the efficiency. That holds for a uniform film, and for these smeared lines, which have no far tails. Lines with tails could absorb much of that light, and so could a film of very fine grains, unless all three ε₁ are negative. Counting that k would raise the efficiency from 7.5 to 24.2%. Part of the solar current comes from photon energies at which a polarisation has a negative ε₁, and a flat face would reflect over 90% of its light. Leaving those k out would lower the efficiency from 7.5 to 5.6%.", "The remaining notes are on the crystal's structure and ground state.", "The crystal's relaxation moved far from the starting structure.", "The magnetic order is undecided, since the lowest states are too close to rank with confidence."]}, "run_times": {"this_property": ["HSE06 single point with band energies, 2 runs (22 atoms, 12 k-points, bands at 4 k-points, spin-polarised): 60 to 62 s each on 32 vCPUs (Intel Xeon).", "PBEsol+U single point (22 atoms, 4 k-points, spin-polarised): 18 s on 4 vCPUs (Intel Xeon).", "PBEsol+U search for the lowest filling of the orbitals (22 atoms, 4 k-points, spin-polarised, light settings): 94 s on 4 vCPUs (Intel Xeon).", "PBEsol+U single point (22 atoms, 4 k-points, spin-polarised): 21 s on 4 vCPUs (Intel Xeon).", "HSE06 single point with band energies (22 atoms, 12 k-points, bands at 4 k-points, spin-polarised): 8.7 min on 32 vCPUs (Intel Xeon).", "r²SCAN+U+rVV10 single point with independent-particle optics (22 atoms, 64 k-points, 241 bands, k·p interpolation between the k-points, spin-polarised): 71 s on 16 vCPUs (AMD EPYC).", "r²SCAN+U+rVV10 single point with independent-particle optics (22 atoms, 64 k-points, 1 k-point for the optics, 56 empty bands, spin-polarised): 1.8 min on 16 vCPUs (Intel Xeon).", "Together these used 6.7 vCPU-hours.", "Of these, the runs added for a hybrid functional (methods run: HSE06, PBEsol+U) used 5.9 vCPU-hours.", "Of these, the runs added for an absorption spectrum (methods run: r²SCAN+U+rVV10) used 47 vCPU-minutes.", "A calculation may also rest on runs that weren't added for it."]}}